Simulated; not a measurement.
{"formula": "AcPdPt2Ga2", "space_group": "P-3m1", "property": "relaxed structure and formation energy", "method": {"name": "r²SCAN", "program": "our DFT code", "known_error": "On alloys and other crystals with few anions or none in our tests, it missed measured formation enthalpies by 0.05 eV per atom and volumes by 1.5% on average."}, "notes": ["A learned potential took the relaxation's first steps, and DFT finished it. No distortion of lower symmetry was looked for, except any that an order of spins or orbitals brings, so the crystal may be unstable against one.", "The values with spin–orbit coupling rest on a further run, with no atom moved. All the others leave it out. In our tests on six compounds, our DFT code and VASP differed by 0.01 eV per atom on average in the coupling's effect on the formation energy.", "The hull is built from a list of measured and predicted phases of these elements, in the same method. Most of those were relaxed by a learned potential and then loosely by DFT, which in a few left the potential's cell as it was.", "In our tests the cohesive energies of 22 transition metals missed by 0.4 eV per atom on average, and a compound carries its elements' errors in proportion.", "The states at the Fermi level are averaged over about 0.1 eV.", "The formation energy is relative to fcc Ac, fcc Pd (ferromagnetic in r²SCAN, unlike the real metal; the moments lower that metal by about 10 meV per Pd atom), fcc Pt and α-Ga.", "Our list of phases has no other structure of this formula, so none was compared.", "Actinium has no stable isotope, so this crystal is radioactive."], "values": {"formation_energy_eV_per_atom": -0.987, "energy_above_hull_meV_per_atom": 0, "cohesive_energy_eV_per_atom": 5.1, "band_gap_eV": 0.0, "states_at_fermi_level_per_eV_per_atom": 0.35, "unenhanced_sommerfeld_coefficient_mJ_per_K2_per_mol_of_atoms": 0.83, "density_g_per_cm3": 12.2, "volume_Å3_per_atom": 19.59, "magnetic_order": "none", "formation_energy_with_spin_orbit_eV_per_atom": -0.974, "band_gap_with_spin_orbit_eV": 0.0, "states_at_fermi_level_with_spin_orbit_per_eV_per_atom": 0.34, "dimensions_of_bonding": 3, "is_polar": false, "nearest_neighbours_Å": {"Pt–Ga": 2.54, "Pd–Ga": 2.76, "Ac–Pt": 3.27}, "neighbours": {"Ac": "6 Pt at 3.27 Å, 6 Ga at 3.50 Å and 2 Pd at 3.57 Å", "Pd": "6 Ga at 2.76 Å, 6 Pt at 2.92 Å and 2 Ac at 3.57 Å", "Pt": "4 Ga (3 at 2.54 and 1 at 2.61 Å), 3 Pd at 2.92 Å and 3 Ac at 3.27 Å", "Ga": "4 Pt (3 at 2.54 and 1 at 2.61 Å), 3 Pd at 2.76 Å, 3 Ga at 3.39 Å and 3 Ac at 3.50 Å"}, "shortest_distances_of_other_pairs_Å": {"Pt–Pt": 3.88}, "lowest_mixture_of_other_formulas": [{"formula": "AcPt2Ga2", "space_group": "P4/nmm", "share_of_atoms": 0.417, "formation_energy_eV_per_atom": -1.049, "structure_is_from": "OQMD"}, {"formula": "AcPt2Ga", "space_group": "Pnma", "share_of_atoms": 0.333, "formation_energy_eV_per_atom": -1.121, "structure_is_from": "OQMD"}, {"formula": "Pd2Ga", "space_group": "Pnma", "share_of_atoms": 0.25, "formation_energy_eV_per_atom": -0.645, "structure_is_from": "the Materials Project"}], "energy_above_that_mixture_meV_per_atom": -15}, "structure": {"cell": {"a": 4.357, "c": 7.149}, "sites": [["Ac", "1a", 0, 0, 0], ["Pd", "1b", 0, 0, 0.5], ["Pt", "2d", "1/3", "2/3", 0.2931], ["Ga", "2d", "1/3", "2/3", 0.6587]], "relaxed_in": "r²SCAN", "before_relaxation": {"source": "a calculated one from the Alexandria database", "space_group": "P-3m1", "cell": {"a": 4.402, "c": 7.121}, "sites": [["Ac", "1a", 0, 0, 0], ["Pd", "1b", 0, 0, 0.5], ["Pt", "2d", "1/3", "2/3", 0.2886], ["Ga", "2d", "1/3", "2/3", 0.6604]]}}, "notes_on_the_results": {"notes": ["The relaxed crystal is itself among the listed phases, one from Alexandria.", "No lower state came from starting with parallel spins."]}, "run_times": {"relaxation_and_ground_state": ["The learned potential PET-MAD, first guess at the structure, which DFT may not use (6 atoms): 18 s on 4 vCPUs (AMD EPYC).", "Our DFT code, r²SCAN single point, 5 runs (6 atoms): from 15 s (320 k-points, light settings) to 46 s (320 k-points, spin-polarised, light settings) on 4 vCPUs (Intel Xeon), summing to 2.6 min.", "Our DFT code, r²SCAN relaxation (6 atoms, 450 k-points, 6 steps): 1.7 min on 4 vCPUs (Intel Xeon).", "Our DFT code, r²SCAN relaxation (6 atoms, 972 k-points, 4 steps): 18 s on 16 vCPUs (Intel Xeon).", "Our DFT code, r²SCAN single point with band energies (6 atoms, 450 k-points, bands at 237 k-points): 54 s on 4 vCPUs (Intel Xeon).", "Our DFT code, r²SCAN single point with density of states (6 atoms, 196 k-points, 1,568-point k-mesh for the density of states): 27 s on 4 vCPUs (Intel Xeon).", "Our DFT code, r²SCAN+SOC single point with density of states (6 atoms, 196 k-points, 1,568-point k-mesh for the density of states): 69 s on 16 vCPUs (Intel Xeon).", "Together these used 47 vCPU-minutes."]}}